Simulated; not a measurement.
{"reaction": "Se(tBu)2 → SeH(tBu) + Me2C=CH2", "what": "β-Hydride elimination from tBu in bis(tert-butyl)selenium, in the gas", "ligands": {"tBu": "tert-butyl"}, "about": "Each species is calculated as one uncharged molecule in vacuum, in its lowest form found, whatever its form in a real solid, liquid or vapour. Molecules are chosen to fill series, and some have never been made.", "series": ["β-Hydride elimination from tBu in M(tBu)2, in the gas", "β-Hydride elimination from X in SeX2, in the gas"], "method": {"program": "The DFT code, in Gaussian basis sets, with all electrons and scalar relativity (X2C).", "structures": "Shapes, conformers and spins were searched with the learned potential OrbMol-v2. The lowest few of each spin were then relaxed in PBE0-D3(BJ), which also gave the harmonic vibrations. That used x2c-TZVPPall on C and H, and the energies' basis on other atoms.", "energies": "Single points on those structures, each with a search for lower electronic states, in x2c-TZVPPall (quadruple zeta from K on) with added diffuse functions, and with no counterpoise correction. Open shells are unrestricted, and so is a singlet where that lowers it. Each species has the spin that is lowest in ωB97M-V, which is the main method. ωB97M(2) is a double hybrid.", "CCSD(T)": "On restricted Hartree–Fock orbitals, in x2c-TZVPPall, plus MP2's change on going to x2c-QZVPPall with added diffuse functions. Hf to Hg instead have cc-pwCVTZ-PP and cc-pwCVQZ-PP, with core potentials. The valence is correlated, with any shells just under it, and the rest is frozen. It isn't extrapolated to a complete basis.", "thermal_terms": "An ideal gas at 1 bar, of rigid rotors with PBE0-D3(BJ)'s unscaled harmonic vibrations. The entropy of modes under about 100 cm⁻¹ is damped by Grimme's formula. Only one conformer counts, so entropies and free energies of floppy molecules are rough. All the methods share these terms, and the spin–orbit shift.", "charges_and_bond_orders": "Intrinsic charges and spin populations come from the DFT code's own form of intrinsic atomic orbitals, and bond orders are Wiberg–Mayer indices in similar orbitals.", "spin_orbit_coupling": "Only degenerate radicals' first-order lowering is counted, from their PBE0 orbitals, or for a free atom from the DFT code's built-in PBE atom."}, "check_against_measurements": "This kind of step is unchecked, as the check had no such case. On 16 measured enthalpies of reductive elimination (of H2, CH4, SiH4 or a halogen, mostly from groups 13 and 14), ωB97M-V is off by a mean of 11 kJ/mol (3.7%), and passes the marks that were set beforehand.", "check_of_the_search": "Of 139 random reactions that were searched again, with 2.5 times the effort and other random starts, 0 of 263 species and 2 of 32 saddles came out over 4 kJ/mol lower. The largest fall in a barrier was 41 kJ/mol (13%). The reaction enthalpies moved by a mean of 0.1 kJ/mol (0.04%). That leaves out 1 whose repeat hadn't ended.", "products_less_reactants": {"enthalpy_at_298_K_kJ_per_mol": {"ωB97M-V": 67.1, "PBE0-D3(BJ)": 74.4, "r²SCAN-D4": 66.8, "ωB97M(2)": 72.2, "CCSD(T)": 70.6}, "agreement": "The 5 values agree on its sign. They span 8 kJ/mol, or 11% of ωB97M-V's.", "its_parts_kJ_per_mol": {"ωB97M-V electronic energy": 82.7, "spin–orbit shift": 0.0, "PBE0-D3(BJ) zero-point energy": -17.8, "heating to 298 K": 2.1}, "PBE0-D3(BJ)_entropy_at_298_K_J_per_mol_K": 191, "ωB97M-V_Gibbs_energy_at_1_bar_kJ_per_mol": {"298 K": 10, "500 K": -30, "700 K": -69}, "D3(BJ)_dispersion's_part_of_PBE0's_value_kJ_per_mol": 20.7}, "barrier": {"path": "One step, in the reactant's spin, in which a hydrogen moves from the ligand's β carbon to the centre, through a four-membered ring. No other mechanism was searched, and one may be faster.", "search": "It's the lowest found in 24 tries with the learned potential OrbMol-v2, refined in PBE0-D3(BJ). Only the potential's own saddle, which lies close by, was followed downhill to both sides.", "check_against_measurements": "This reaction counts as unchecked, as the check had too few cases like it. A check on 9 measured activation energies (of β-hydride elimination from alkyls of B, Al and Ga, and of the decay of SiH4, Si2H6 and GeH4) missed its marks, as only 5 gave a saddle in PBE0. With ωB97M-V added for such saddles, 9 of the same cases give one, and ωB97M-V is off by a mean of 10 kJ/mol (6.3%), and most on Si2H6, whose saddle lies under its products. Its changes between like molecules are 83% off, and too few are clear for a verdict.", "from_the_separate_reactants_to_the_saddle_without_tunnelling": {"enthalpy_at_298_K_kJ_per_mol": {"ωB97M-V": 228.9, "PBE0-D3(BJ)": 203.6, "r²SCAN-D4": 181.8, "ωB97M(2)": 229.2, "CCSD(T)": 218.9}, "agreement": "The 5 values agree on its sign. They span 47 kJ/mol, or 21% of ωB97M-V's.", "its_parts_kJ_per_mol": {"ωB97M-V electronic energy": 246.4, "spin–orbit shift": 0.0, "PBE0-D3(BJ) zero-point energy": -19.3, "heating to 298 K": 1.7}, "PBE0-D3(BJ)_entropy_at_298_K_J_per_mol_K": 31, "ωB97M-V_Gibbs_energy_at_1_bar_kJ_per_mol": {"298 K": 220, "500 K": 215, "700 K": 211}, "D3(BJ)_dispersion's_part_of_PBE0's_value_kJ_per_mol": 9.4}, "saddle_in_PBE0-D3(BJ)": {"imaginary_wavenumber_cm⁻¹": 270, "breaking": [{"bond": "C–H", "length_Å": 1.237, "order": 0.58}, {"bond": "Se–C", "length_Å": 2.896, "order": 0.41}], "forming": [{"bond": "Se–H", "length_Å": 1.868, "order": 0.35}], "moving_hydrogen's_intrinsic_charge_e": 0.19, "centre's_intrinsic_charge_e": -0.31, "atoms_Å": "Se 0.000 0.000 0.000; C -3.477 0.344 0.205; C -2.497 1.456 0.184; C -1.921 1.879 -1.030; C -2.285 2.237 1.426; H -3.431 -0.222 1.134; H -3.335 -0.331 -0.638; H -4.489 0.769 0.131; H -2.417 1.543 -1.938; H -0.855 1.256 -1.087; H -1.568 2.908 -1.060; H -1.357 2.805 1.389; H -2.286 1.603 2.311; H -3.114 2.952 1.536; C 1.879 -1.832 -1.148; C 1.627 -1.126 0.174; C 1.345 -2.139 1.272; C 2.815 -0.254 0.547; H 2.047 -1.115 -1.954; H 2.770 -2.467 -1.071; H 1.032 -2.461 -1.425; H 2.220 -2.786 1.414; H 1.136 -1.646 2.224; H 0.493 -2.771 1.019; H 3.006 0.499 -0.219; H 2.639 0.265 1.491; H 3.717 -0.869 0.654"}}, "rates": {"method": "Transition-state theory for this one path, with no tunnelling or recrossing. It's capped where the step or its reverse would outrun the collisions of hard spheres 5 Å across. It's the forward rate alone, in the high-pressure limit, so a small molecule at a reactor's pressure can be far slower, and a surface far faster. The rates aren't checked against measurements, and an error of 10 kJ/mol changes one 8-fold at 300 °C. The methods share their entropies, whose error can be tenfold too, and isn't in the spread.", "200 °C": {"log10_of_the_rate_per_s": {"ωB97M-V": -10.8, "PBE0-D3(BJ)": -8.0, "r²SCAN-D4": -5.6, "ωB97M(2)": -10.8, "CCSD(T)": -9.7}, "spread_across_methods_in_powers_of_ten": 5.2, "in_ωB97M-V": {"set_by": "the saddle", "ΔH_kJ_per_mol": 229, "log10_of_the_prefactor_of_exp(−ΔH/RT)_per_s": 14.5}}, "300 °C": {"log10_of_the_rate_per_s": {"ωB97M-V": -6.4, "PBE0-D3(BJ)": -4.1, "r²SCAN-D4": -2.1, "ωB97M(2)": -6.4, "CCSD(T)": -5.4}, "spread_across_methods_in_powers_of_ten": 4.3, "in_ωB97M-V": {"set_by": "the saddle", "ΔH_kJ_per_mol": 229, "log10_of_the_prefactor_of_exp(−ΔH/RT)_per_s": 14.5}}, "400 °C": {"log10_of_the_rate_per_s": {"ωB97M-V": -3.2, "PBE0-D3(BJ)": -1.3, "r²SCAN-D4": 0.4, "ωB97M(2)": -3.3, "CCSD(T)": -2.5}, "spread_across_methods_in_powers_of_ten": 3.7, "in_ωB97M-V": {"set_by": "the saddle", "ΔH_kJ_per_mol": 228, "log10_of_the_prefactor_of_exp(−ΔH/RT)_per_s": 14.5}}}, "species": [{"species": "Se(tBu)2", "name": "bis(tert-butyl)selenium", "formula": "C8H18Se", "spin": "singlet", "starts_relaxed": {"by the learned potential": 32, "by DFT, until clearly higher": 1}, "in_PBE0-D3(BJ)": {"bonds_to_the_centre": [{"ligand": "tBu", "count": 2, "distances_Å": {"Se–C": 1.99}, "bond_order": 0.92, "relaxed_force_constant_N_per_m": 206, "ligand's_intrinsic_charge_e": -0.02}], "angles_degrees": {"C–Se–C": [109]}, "centre's_charge_e": {"intrinsic": 0.04, "Bader": 0.06}, "dipole_moment_D": 1.49, "highest_filled_level_eV": -5.87, "orbital_gap_eV": 5.63, "zero_point_energy_kJ_per_mol": 640.4, "entropy_at_298_K_J_per_mol_K": 448, "strongest_harmonic_infrared_bands_[cm⁻¹,km/mol]": [[1178, 109], [1392, 54], [3034, 200], [3107, 71], [3115, 50]], "atoms_Å": "Se 0.000 0.000 0.000; C -2.479 -0.080 1.514; C -1.424 0.911 1.050; C -2.029 1.857 0.021; C -0.871 1.706 2.218; H -2.083 -0.792 2.237; H -2.884 -0.642 0.672; H -3.303 0.460 1.994; H -2.387 1.316 -0.857; H -1.306 2.604 -0.307; H -2.884 2.376 0.465; H -0.091 2.397 1.896; H -0.463 1.061 2.996; H -1.679 2.291 2.671; C 2.001 -1.862 0.313; C 1.232 -0.940 1.249; C 0.493 -1.761 2.289; C 2.192 0.039 1.905; H 2.499 -1.301 -0.481; H 2.772 -2.393 0.880; H 1.344 -2.600 -0.149; H 1.216 -2.358 2.856; H -0.040 -1.134 3.004; H -0.222 -2.442 1.825; H 2.730 0.620 1.155; H 1.680 0.734 2.568; H 2.927 -0.514 2.502"}}, {"species": "SeH(tBu)", "name": "(tert-butyl)hydridoselenium", "formula": "C4H10Se", "spin": "singlet", "starts_relaxed": {"by the learned potential": 24, "by DFT, until clearly higher": 1}, "in_PBE0-D3(BJ)": {"bonds_to_the_centre": [{"ligand": "H", "count": 1, "distances_Å": {"Se–H": 1.467}, "bond_order": 0.98, "relaxed_force_constant_N_per_m": 344, "ligand's_intrinsic_charge_e": 0.06}, {"ligand": "tBu", "count": 1, "distances_Å": {"Se–C": 1.985}, "bond_order": 0.94, "relaxed_force_constant_N_per_m": 210, "ligand's_intrinsic_charge_e": 0.01}], "angles_degrees": {"C–Se–H": [95]}, "centre's_charge_e": {"intrinsic": -0.07, "Bader": 0.12}, "dipole_moment_D": 1.67, "highest_filled_level_eV": -6.39, "orbital_gap_eV": 6.03, "zero_point_energy_kJ_per_mol": 339.4, "entropy_at_298_K_J_per_mol_K": 350, "strongest_harmonic_infrared_bands_[cm⁻¹,km/mol]": [[1188, 55], [3032, 55], [3041, 32], [3113, 34], [3138, 34]], "atoms_Å": "Se 0.000 0.000 0.000; H -0.662 1.160 0.607; C -0.412 -1.001 -2.575; C -0.952 0.146 -1.736; C -0.632 1.483 -2.381; C -2.446 -0.007 -1.513; H -0.619 -1.967 -2.112; H -0.893 -0.989 -3.558; H 0.665 -0.912 -2.727; H -0.988 2.315 -1.772; H -1.125 1.547 -3.358; H 0.441 1.605 -2.530; H -2.839 0.795 -0.885; H -2.680 -0.958 -1.035; H -2.967 0.034 -2.475"}}, {"species": "Me2C=CH2", "name": "isobutene", "formula": "C4H8", "smiles": "C=C(C)C", "spin": "singlet"}], "run_times": ["search over shapes, conformers and spins, with the learned potential OrbMol-v2, 3 runs (12 to 27 atoms): 18 to 158 s each on 4 vCPUs (AMD EPYC, Intel Xeon).", "PBE0-D3(BJ) relaxations and vibrations, in the DFT code (27 atoms): 133 s on 16 vCPUs (AMD EPYC).", "single points in four functionals, with PBE0's charges and bond orders, in the DFT code, 2 runs (27 atoms): 191 to 290 s each on 16 vCPUs (AMD EPYC, Intel Xeon).", "PBE0-D3(BJ) relaxations and vibrations, in the DFT code, 2 runs (12 to 15 atoms): 16 to 99 s each on 4 vCPUs (AMD EPYC).", "single points in four functionals, with PBE0's charges and bond orders, in the DFT code, 2 runs (12 to 15 atoms): 53 to 126 s each on 4 vCPUs (AMD EPYC).", "CCSD(T) in a triple-zeta basis, and MP2 in a quadruple-zeta one, in the DFT code, 2 runs (27 atoms): 34 to 36 s each on one H200.", "CCSD(T) in a triple-zeta basis, and MP2 in a quadruple-zeta one, in the DFT code (15 atoms): 70 s on 16 vCPUs (AMD EPYC).", "CCSD(T) in a triple-zeta basis, and MP2 in a quadruple-zeta one, in the DFT code (12 atoms): 16 s on 8 vCPUs (AMD EPYC).", "search for the saddle point, with the learned potential OrbMol-v2 (27 atoms): 398 s on 4 vCPUs (AMD EPYC).", "PBE0-D3(BJ) saddle search and vibrations, in the DFT code (27 atoms): 121 s on 16 vCPUs (AMD EPYC)."]}